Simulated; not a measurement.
{"property": "capture of carriers at a defect's level", "host": "4H-SiC", "formula": "SiC", "space_group": "P6_3mc", "defect": "an interstitial Ta", "symbol": "Ta_i", "level": "(+4/+3)", "series": ["Capture at the levels of Ta_i in 4H-SiC", "Capture at the (+4/+3) level of Ta_i in 4H-SiC, alone and with a neighbouring defect", "Capture at the (+4/+3) level of interstitials in 4H-SiC", "Capture at the (+4/+3) level of interstitial Ta, in several hosts"], "method": "Every value is calculated by DFT, and not measured, in our plane-wave PAW DFT code. Each is under its method's name: the screened hybrid HSE06; DD-r²SCAN, which is r²SCAN with a share of 1/ε∞ = 0.151 of unscreened exact exchange; the middle-range hybrid HISS; or plain r²SCAN, whose gap is too narrow. The cell has 160 sites, on r²SCAN's lattice, with a shifted 2×2×2 k-mesh and smooth cutoffs centred on 390 eV (HSE06, DD-r²SCAN, HISS and r²SCAN). Each charge's start came from a search of many sites, shapes and spins in r²SCAN and HSE06. HSE06 relaxed those starts. To find two states that a downhill path joins, one charge's structure is then given the other charge and relaxed. Each method relaxed both states at those spins, and followed each along the line through the minima, with closed shells kept unpolarised. Lower electronic states were searched for at both minima's structures, and not at the other points. The points take a looser SCF tolerance than the default, which moved a test's energy by under 0.2 meV. Where the carrier leaves its orbital on the defect, the difference of the two curves is extended as a straight line. Levels have Kumagai and Oba's correction (Phys. Rev. B 89, 195205), and count from that method's own band edges. The ions beyond the cell are added, as a second vibration that a point charge displaces, to the relaxation energies, Huang–Rhys factors, light, barriers and cross-sections. Cross-sections follow Alkauskas, Yan and Van de Walle (Phys. Rev. B 90, 075202), on each method's anharmonic curves. All take HSE06's electron–phonon coupling with the bands within 26 meV of the edge, uncorrected for the cell's charge, and a point charge's Sommerfeld factor at HSE06's harmonic mean mass. That analysis is by our own code. There is no spin–orbit coupling, dispersion term, vibrational entropy or narrowing of the gap by vibrations.", "lab_check": {"result": "This kind missed most of the marks that were set before it was compared with measurements. Only its levels passed. The figures are HSE06's, mostly for Si, Ge and GaN, and no gate oxide or silicon nitride was checked.", "levels": "Passed in HSE06 and DD-r²SCAN, and missed in the other two. 55 of 57 were found, and missed by 0.13 eV on average (10% of the gap), and by up to 0.67. DD-r²SCAN's missed by 0.13, HISS's by 0.18 and r²SCAN's by 0.28. Differences within a host missed by 0.14 eV, which is 90% of their mean size, though those over 0.2 eV had the right sign in 93% of pairs. The only three in oxides (Ga₂O₃ and ZnO) were all about 0.4 eV too shallow (34 to 71% of their depth). HSE06's gaps of GaN and AlN are 8% too narrow, and the other hybrids' 5 to 16% too wide. Oxides' gaps may be further off.", "relaxation_energies": "Missed. 20 were too large by 0.17 eV on average (53% of the measured mean), as an offset and not a factor, and the other hybrids' were larger still. In GaN about 0.07 eV of that comes from how the measured ones are defined. Changes within a host were good to 28%, and those over 0.1 eV had the right sign in 96% of pairs. Ten phonon energies were 37% too low, largely as they leave out the ions beyond the cell.", "light": "Missed. All 16 energies were too low, by 0.45 eV on average (17%; DD-r²SCAN's missed by 12% and HISS's by 11%) and by up to 1.3 in ZnO, though changes over 0.2 eV within a host all had the right sign. Ten widths in GaN were within 11% on average, but their order was unreliable.", "cross_sections": "Missed badly. 30 of 44 got a value. The 16 that release under three times their relaxation energy were off by a median factor of 10, and by up to 10⁵. The other 14 were off by a median factor of about 6,000, and by up to 10¹⁰ or more, nearly all too low, as were all 7 at attractive centres.", "barriers": "Missed. The cross-sections' own had a value for only 11, which missed by 0.02 eV on average, or as much as their size. Of the 16 classical barriers on the curves, 8 were under 0.1 eV, and the rest were 0.12 to 2.3 eV. So a high barrier or a small cross-section here doesn't show that the real capture is slow."}, "known_error": "A random sample, of 69 levels of 25 defects, was repeated in HSE06 in a cell about twice as large, at one k-point. In gaps over 2 eV the levels moved by 0.3% of the gap on average, the relaxation energies by 1.5% of their mean and the barriers by 5% of theirs. In narrower gaps those were 1.3%, 7% and 27%, the last mostly in a few cases. Cross-sections typically moved under twofold, but at worst by over 10⁵ (in Ge). By the later, fuller set of those repeats, about one in nine distances between the minima, and one in seven Huang–Rhys factors, moved by 10% or more. Searching 26 crossings in all coordinates changed their barriers by about 20% of their mean, and lowered 5 by over 0.1 eV. In a small cell, VASP's HSE06 repeated 172 sums of the two relaxation energies to 0.3% of their mean in the wider gaps, and to 0.5% in the narrower. In one more it ended in another electronic state, and was 55% higher. A barrier that rests on an extended curve is rough. Searching 47 defects again, with three times the random moves, found a state that was over 0.1 eV lower at 5 of their 154 stable charges (3%), all in oxides.", "definitions": "Q is the mass-weighted distance along the straight line from the higher charge's minimum (x = 0) to the lower's (x = 1). A charge's relaxation energy is its energy at the other's structure above its own minimum. Its phonon energy is from the cell's curvature along Q about that minimum, and its Huang–Rhys factor counts the phonons in its relaxation. A barrier on the curves is the least classical energy at which the two states meet, with the carrier at its band's edge. Tunnelling or a crossing off the line can make a real activation energy far lower, and a repulsive centre's field adds to it. Marcus's is (released − λ)²/4λ, for the mean relaxation energy λ, where the two are within twofold. A capture is inverted if it releases more than the final charge's relaxation energy. Light's energies are vertical ones, between the level and that band's edge. They're given where they lie in the gap and both charges keep the carrier on the defect, and don't show that it glows. A width is at half height, for a Gaussian. It takes one vibration along the line for all those in the cell, and so is narrower than they would give wherever soft and stiff ones both take part. A cross-section is for direct capture by many phonons alone, into one final structure, and is the coefficient over √(3kT/m), with the density-of-states mass. It leaves out capture through excited or hydrogen-like states, other vibrations, Auger capture and light, so a real one can be far larger. The carrier is taken to be in its band, though many oxides trap holes by themselves. A host's atom between the sites, with an empty site beside it, has sometimes just swung aside by about 1 Å, with its bonds whole. A small v is a vacancy.", "notes_with_values_in_HSE06_unless_they_name_another_method": ["Some of these results are doubtful; see the notes after them."], "band_gap_eV": {"HSE06": 3.14, "DD-r²SCAN": 3.5, "HISS": 3.68, "r²SCAN": 2.61}, "level_above_valence_band_eV": {"HSE06": 0.26, "DD-r²SCAN": 0.4, "HISS": 0.53, "r²SCAN": -0.09}, "distance_between_the_minima_u½Å": {"HSE06": 2.46, "DD-r²SCAN": 2.45, "HISS": 2.59, "r²SCAN": 2.39}, "longest_move_of_an_atom_Å": {"HSE06": 0.15, "DD-r²SCAN": 0.15, "HISS": 0.17, "r²SCAN": 0.15}, "part_of_each_relaxation_energy_from_ions_beyond_the_cell_eV": 0.09, "states": [{"charge": 4, "net_spin_μB": 1, "structure_in_HSE06": "One Ta lies between the sites, with 6 C at 1.95 to 2.53 Å and 6 Si at 2.32 to 2.63 Å. Of the host's other atoms, these have drawn apart: Si–C from 1.90 to 2.49 Å. Only an atom's twelve nearest neighbours are counted, and others may be as near as the last.", "relaxation_energy_eV": {"HSE06": 0.43, "DD-r²SCAN": 0.44, "HISS": 0.49, "r²SCAN": 0.39}, "phonon_energy_meV": {"HSE06": 22, "DD-r²SCAN": 22, "HISS": 23, "r²SCAN": 21}, "Huang_Rhys_factor": {"HSE06": 16.0, "DD-r²SCAN": 17.0, "HISS": 19.0, "r²SCAN": 15.0}}, {"charge": 3, "net_spin_μB": 0, "structure_in_HSE06": "One Ta lies between the sites, with 6 C at 1.92 to 2.64 Å and 5 Si at 2.26 to 2.50 Å. Of the host's other atoms, these have drawn apart: Si–C from 1.90 to 2.79 Å.", "relaxation_energy_eV": {"HSE06": 0.49, "DD-r²SCAN": 0.5, "HISS": 0.55, "r²SCAN": 0.46}, "phonon_energy_meV": {"HSE06": 24, "DD-r²SCAN": 24, "HISS": 25, "r²SCAN": 24}, "Huang_Rhys_factor": {"HSE06": 17.0, "DD-r²SCAN": 18.0, "HISS": 19.0, "r²SCAN": 16.0}}], "electron_capture": {"reaction": "Ta_i(+4) + e⁻ → Ta_i(+3)", "centre": "attractive", "energy_released_eV": {"HSE06": 2.88, "DD-r²SCAN": 3.11, "HISS": 3.15, "r²SCAN": 2.7}, "barrier_rests_on_an_extended_curve_in": "HISS", "barrier_on_the_curves_eV": {"HSE06": "not found, as too few points count", "DD-r²SCAN": "not found, as too few points count", "HISS": "over 0.6", "r²SCAN": "not found, as too few points count"}, "Marcus's_barrier_eV": {"HSE06": "over 2.5", "DD-r²SCAN": "over 2.5", "HISS": "over 2.5", "r²SCAN": "over 2.5"}, "emitted_light_eV": {"HSE06": 2.39, "DD-r²SCAN": 2.6, "HISS": 2.61, "r²SCAN": 2.24}, "its_width_at_0_K_eV": {"HSE06": 0.33, "DD-r²SCAN": 0.34, "HISS": 0.34, "r²SCAN": 0.33}, "absorbed_light_that_frees_the_carrier_eV": {"HISS": 3.64}, "no_cross_section": "The curves give none."}, "hole_capture": {"reaction": "Ta_i(+3) + h⁺ → Ta_i(+4)", "centre": "repulsive", "energy_released_eV": {"HSE06": 0.26, "DD-r²SCAN": 0.4, "HISS": 0.53, "r²SCAN": -0.09}, "barrier_on_the_curves_eV": {"HSE06": 0.02, "DD-r²SCAN": 0.0, "HISS": 0.0}, "Marcus's_barrier_eV": {"HSE06": 0.02, "DD-r²SCAN": 0.0, "HISS": 0.0, "r²SCAN": 0.16}, "absorbed_light_that_frees_the_carrier_eV": {"HSE06": 0.75, "DD-r²SCAN": 0.9, "HISS": 1.08, "r²SCAN": 0.37}, "doubts_on_the_cross_section": "With the coupling at Ta_i(+3) instead, HSE06 gives 3.7e-23 cm². A point charge overstates the repulsion of so heavy or weakly screened a carrier.", "direct_multiphonon_cross_section_at_300_K_cm²": {"HSE06": 4.1e-22, "DD-r²SCAN": 9.2e-22, "HISS": 1e-21, "r²SCAN": "under 1e-24"}, "its_range_among_the_hybrids_in_decades": 0.4, "in_HSE06": {"coupling_eV_per_u½Å": 0.011, "coupling_taken_at": "Ta_i(+4)", "Sommerfeld_factor_at_300_K": 2.9e-07, "coefficient_at_300_K_cm³_per_s": 3.8e-15, "cross_section_cm²": {"150 K": 4.8e-24, "450 K": 3.2e-21}, "its_activation_energy_near_300_K_eV": 0.14}}, "agreement_between_methods": {"the_level_lies": {"in the gap's lower half": "HSE06, DD-r²SCAN and HISS", "outside the gap": "r²SCAN"}, "the_electron's_capture_is": {"inverted": "HSE06, DD-r²SCAN, HISS and r²SCAN"}, "the_hole's_capture_is": {"not inverted": "HSE06, DD-r²SCAN and r²SCAN", "inverted": "HISS"}, "range_of_λ_among_the_hybrids_as_percent_of_its_mean": 12}, "atoms_in_HSE06": {"orbital_that_takes_the_carrier": "By Löwdin's projections at x = 0.5 and one k-point, which can make like atoms differ, it has 41% on Ta1 (mostly d), 10% on Si1 (mostly p), 7% on C3 (mostly p) and 6% on C2 (mostly p), and 3% on the half of the atoms that is furthest from the defect.", "bonds_and_near_distances_that_change_most_Å_from_+4_to_+3": ["C6–Ta1 2.531 → 2.642", "Si4–Ta1 2.630 → 2.735", "Si5–Si1 2.714 → 2.631", "C3–Ta1 2.107 → 2.187", "C2–Ta1 2.107 → 2.186", "Si1–Ta1 2.321 → 2.261"], "columns": "atom | place at x = 0, in Å from the defect's middle | move to x = 1, in Å | moments at x = 0 and 1, in μB | Bader charges likewise", "nearest_atoms": ["Ta1 | 0.00 0.00 0.00 | 0.13 0.07 -0.04 | 0.39 0.00 | 1.65 1.33", "C1 | 1.44 0.83 1.02 | -0.02 -0.01 0.15 | 0.02 0.00 | -2.22 -2.29", "C2 | -1.72 0.81 0.90 | 0.01 -0.02 0.00 | 0.07 0.00 | -2.59 -2.68", "C3 | -0.16 -1.90 0.90 | -0.01 0.02 0.00 | 0.07 0.00 | -2.60 -2.68", "Si1 | 1.56 0.90 -1.47 | -0.03 -0.01 -0.15 | 0.08 0.00 | 2.58 2.51", "C4 | -0.17 1.68 -1.65 | -0.03 0.00 -0.04 | 0.03 0.00 | -2.72 -2.74", "C5 | 1.37 -0.99 -1.65 | -0.01 -0.03 -0.04 | 0.03 0.00 | -2.72 -2.74", "Si2 | -0.18 -2.08 -1.19 | -0.02 0.02 0.05 | 0.02 0.00 | 2.74 2.75", "Si3 | -1.89 0.89 -1.19 | 0.01 -0.03 0.04 | 0.02 0.00 | 2.73 2.75", "C6 | -1.68 -0.97 -1.63 | -0.02 -0.01 -0.01 | 0.00 0.00 | -2.75 -2.78", "Si4 | -1.80 -1.04 1.61 | 0.03 0.02 -0.02 | 0.04 0.00 | 2.82 2.85", "Si5 | 2.98 1.72 -3.63 | 0.01 0.00 -0.02 | 0.00 0.00 | 2.88 2.87"]}, "curves_in_HSE06": {"columns": "x | Q in u½Å | the cell's energy in eV above its own minimum, of Ta_i(+4) | of Ta_i(+3). Brackets mark a point that the curve leaves out, as one charge's electrons are changing their state there or before it, and a dash one that wasn't obtained.", "points": ["-3.27 | -8.05 | (5.727) | –", "-1.33 | -3.27 | (0.580) | (1.696)", "-0.64 | -1.57 | 0.138 | 0.994", "0.00 | 0.00 | 0.000 | 0.401", "0.25 | 0.62 | 0.022 | 0.230", "0.50 | 1.23 | 0.086 | 0.103", "0.75 | 1.85 | 0.193 | 0.026", "1.00 | 2.46 | 0.342 | 0.000", "1.58 | 3.89 | 0.831 | 0.139", "2.21 | 5.43 | 1.557 | 0.591", "2.87 | 7.07 | 2.525 | 1.392", "3.58 | 8.82 | (3.793) | 2.601"]}, "host_crystal": {"primitive_cell_Å": ["3.0779 0.0000 0.0000", "-1.5390 2.6655 0.0000", "0.0000 0.0000 10.0772"], "supercell_matrix": [[0, 4, 0], [2, -1, -1], [-5, -2, 0]], "nearest_image_Å": 12.3, "means_over_directions_in_r²SCAN": {"optical_permittivity": 6.64, "static_permittivity": 10.0, "mean_longitudinal_optical_phonon_meV": 121}, "masses_of_one_band_and_valley_in_HSE06": {"electron": {"density_of_states": 0.35, "harmonic_mean": 0.34}, "hole": {"density_of_states": 1.6, "harmonic_mean": 0.68}}}, "notes_on_the_results": {"notes_with_values_in_HSE06_unless_they_name_another_method": ["The search for starts, in HSE06 or r²SCAN, met a state a little under its own lowest Ta_i(+4), at this charge or another, in which the host had rearranged further or another defect had formed. That state wasn't taken as a start.", "In HSE06, DD-r²SCAN, HISS and r²SCAN the charge correction of Ta_i(+4) is large or fits poorly, so the level is less sure.", "In r²SCAN the level lies outside the gap, so one of the two charges would give up its carrier to a band."]}, "run_times": ["HSE06 relaxation and search for lower electronic states in our DFT code, 3 runs (161 atoms): 22 to 28 s each on one H100.", "HSE06 in our DFT code: both charges' relaxations, the points of both curves, and the searches for lower electronic states (161 atoms): 190 s on one H100.", "HSE06 relaxation of the perfect supercell, and band edges in the primitive cell, in our DFT code (160 atoms): 12 s on one H200.", "HSE06 electron–phonon couplings with the band edges in our DFT code (161 atoms): 113 s on one H100.", "DD-r²SCAN in our DFT code: both charges' relaxations, the points of both curves, and the searches for lower electronic states (161 atoms): 280 s on one H100.", "DD-r²SCAN relaxation of the perfect supercell, and band edges in the primitive cell, in our DFT code (160 atoms): 15 s on one H100.", "HISS in our DFT code: both charges' relaxations, the points of both curves, and the searches for lower electronic states (161 atoms): 353 s on one H100.", "HISS relaxation of the perfect supercell, and band edges in the primitive cell, in our DFT code (160 atoms): 33 s on one H200.", "r²SCAN in our DFT code: both charges' relaxations, the points of both curves, and the searches for lower electronic states (161 atoms): 1,205 s on 32 vCPUs (AMD EPYC 9755).", "r²SCAN relaxation of the perfect supercell, and band edges in the primitive cell, in our DFT code (160 atoms): 17 s on 32 vCPUs (AMD EPYC)."]}